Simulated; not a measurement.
{"title": "On bare α-Al₂O₃(0001), one Al atom takes 2 acnac", "sort": "removal by an acid", "process": "A model of a step in thermal atomic layer etching. Materials and reagents are varied systematically, so this pair needn't be a known or workable etch.", "surface": "bare α-Al₂O₃(0001). The reacting atom is one of the top Al atoms, chosen for its low coordination. It starts with 3 O as neighbours.", "notation": "Each energy is that of its equation's right side less the left, so it's negative where energy is released. What isn't in square brackets is a gas. acnac is 4-iminopent-2-en-2-olate.", "series": [{"series": "On oxides, a metal atom takes 2 acnac", "what_changes": "the surface", "here": "bare α-Al₂O₃(0001)"}, {"series": "On bare α-Al₂O₃(0001), one Al atom takes 2 of an anionic ligand", "what_changes": "the ligand", "here": "acnac"}, {"series": "On bare α-Al₂O₃(0001), one Al atom takes one acnac after another", "what_changes": "their number", "here": 2}], "method": {"slab": "The slab was cut from the bulk crystal, with 4 Al–O₃–Al layers, of which the lowest is held. Its back is bare and relaxed. For this record DFT relaxed all but the 35 held atoms of the slab's 140 (Al₅₆O₈₄), in a periodic cell of 12.58 by 12.58 Å at 120° (1.37 nm²) that is 27.5 Å high.", "dft": "Plane-wave PAW DFT in our DFT code, with a cutoff of 570 eV (around which the plane waves fade out), the Γ point alone, Gaussian smearing of 0.02 eV and a dipole correction. Each gas is one molecule in a box, at the same cutoff. Structures were converged on r²SCAN+rVV10's own forces, to 0.03 eV/Å unless a doubt says otherwise, by our optimiser, in which a learned potential only chooses the next point. Each energy is then a single point with a search for lower electronic states, magnetic ones included. The values in HSE06-D3(BJ), rev-vdW-DF2, RPBE and ωB97M-V are such single points on r²SCAN+rVV10's structures, and not those methods' own minima or saddles. RPBE has no dispersion term, so can put a state that dispersion binds, as it does a large adsorbed molecule, far too high.", "search": "Each changed surface was searched with the potential PET-MAD-S 1.6, learned from r²SCAN without spin, with D3(BJ) added, in 576 to 624 relaxations from random starts, short hot dynamics, ligands placed anew, hops of anions and hops of protons. Only forms in which every ligand is whole and bonded to the reacting atom, and no other metal atom has moved by over 1.6 Å, were counted. Those counts include a deeper search, from new starts and with more moves of anions, for the surface with 1 acnac on its Al atom and 1 H on its O atoms and the surface with 2 acnac on its Al atom and 2 H on its O atoms. Molecules' shapes and spins were searched with the learned potential OrbMol-v2. DFT relaxed the lowest one or few of each, and its own lowest is given. A lower form may exist."}, "known_errors": ["This sort missed our check against whether acetylacetone etches oxide powders continuously, a little or not at all, which tests only an order. Over 9 cases, the energy of an atom's whole removal from one flat face in r²SCAN+rVV10 put 7 of 20 like pairs (35%) in the measured order, where the mark was 75% and chance gives 50%. So these energies alone don't tell which oxides an acid etches. No other acid was tested. Split afterwards, 4 of 6 pairs of one valence were right, but only 3 of the other 14. The likely reason is that these energies lack the entropy of the gas that is used up, and so favour a metal that takes more ligands.", "A search with twice the effort and another seed led DFT to a form of one of the changed surfaces over 0.1 eV lower in 11 of 46 repeated cases (by up to 1.33 eV). Those repeats were made without any deeper search. On halides, slabs with 1.5 to 2.1 times the atoms changed 12 cases' energies by 0.076 eV on average (2.1% of their mean size), and by at most 0.22. VASP, on the same structures and where it found the same total moments, changed 26 cases' energies by 0.035 eV on average (1.3% of their mean size), and by at most 0.18. A finer k-mesh changed 24 cases' energies by 0.007 eV on average (0.2% of their mean size), and by at most 0.08.", "With two or more ligands on the atom, one search alone can miss a far lower form. ", "Molecules and crystals passed our check of the changes between like cases, against measured or tabulated enthalpies, which include the vibrations that these energies lack. r²SCAN+rVV10's mean errors, with their shares of the enthalpies' mean size, were 0.17 eV (5%) for 19 sublimations of halides, 0.10 eV (9%) for 13 gaseous dimers and adducts, 0.31 eV (33%) for 9 gas reactions that each exchange two to four F for Cl (half of it from InF₃ alone) and 0.33 eV (35%) for 4 reactions that form gaseous acetylacetonates. In the first two groups its values mostly lie above the enthalpies. On r²SCAN+rVV10's structures the four shares were 4, 8, 50 and 52% in HSE06-D3(BJ); 11, 10, 39 and 46% in rev-vdW-DF2; 43, 42, 41 and 53% in RPBE; 4, 5, 35 and 24% in ωB97M-V.", "Energies are electronic ones, extrapolated to no smearing, with no zero-point, thermal or entropy terms and no spin–orbit coupling. They hold for this slab and coverage, and the slab's size wasn't varied for this case.", "These are differences between minima. No barrier was calculated, nor any decomposition of the ligands, and each gas is the one written molecule, though some would condense or form larger ones."], "doubts": ["Some of these results are doubtful; see the notes after them."], "values": [{"quantity": "energy to take up the last ligand from its acid", "definition": "[the surface with 1 acnac on its Al atom and 1 H on its O atoms] + Hacnac → [the surface with 2 acnac on its Al atom and 2 H on its O atoms]", "eV": {"r²SCAN+rVV10": -2.57, "HSE06-D3(BJ)": -2.62, "rev-vdW-DF2": -2.36, "RPBE": -1.24, "ωB97M-V": -2.66}, "agreement": "The 4 methods with dispersion agree on the sign, and span 0.30 eV, or 12% of r²SCAN+rVV10's value. RPBE, without dispersion, has the same sign as r²SCAN+rVV10."}], "notes": ["In the search for the surface with 2 acnac on its Al atom and 2 H on its O atoms, the learned potential met a form 0.22 eV below its own lowest, in which a ligand was no longer bonded to the reacting atom, and which DFT didn't calculate. That form was passed over, so the state may be metastable.", "With 2 acnac, the Al atom has moved 3.0 Å from its site."], "states": {"about": "All of these are r²SCAN+rVV10's, unless a key names another method. An atom's number is its place in the cell, and a bonded neighbour is any atom within about 1.3 times the sum of the covalent radii. A slab's gap and edges are those of the whole thin slab at its k-points, surface states and underside included, so they aren't the material's own. The dipole is the whole cell's, and is positive where its positive end is on top. Numbers differ from state to state. Positions are those of the reacting atom, its ligands and their bonded neighbours, or of the atoms around a vacancy, with the vacuum along +z.", "each": [{"state": "the starting surface", "formula": "Al₅₆O₈₄", "bonded_neighbours_Å": {"Al139": "O130 1.69, O126 1.69, O118 1.69"}, "bonds_that_tie_it_to_the_surface_Å": {"Al139": [1.69, 1.69, 1.69]}, "bader_charges_e": {"Al139": 2.55}, "gap_eV": {"r²SCAN+rVV10": 5.37, "HSE06-D3(BJ)": 6.18}, "band_edges_from_the_vacuum_eV": {"r²SCAN+rVV10": {"highest_filled": -6.65, "lowest_empty": -1.28}, "HSE06-D3(BJ)": {"highest_filled": -7.37, "lowest_empty": -1.19}}, "dipole_e_Å": 0.01, "positions_Å": "O118 10.56 3.56 12.62; O126 8.71 5.81 12.62; O130 7.69 3.08 12.62; Al139 8.98 4.15 12.76"}, {"state": "the surface with 1 acnac on its Al atom and 1 H on its O atoms", "formula": "Al₅₆C₅H₉NO₈₅", "other_starts_relaxed_by_dft_lie_higher_by_eV": [0.02, 0.09, 0.43, 0.51], "bonded_neighbours_Å": {"Al139": "O126 1.73, O130 1.74, O118 1.74, N147 1.92", "H156": "O125 0.97"}, "bonds_that_tie_it_to_the_surface_Å": {"Al139": [1.73, 1.74, 1.74]}, "ligands'_bonds_to_metal_atoms_Å": ["acnac: O141–Al134 1.80, N147–Al139 1.92"], "rise_from_its_starting_place_Å": 0.41, "bader_charges_e": {"Al139": 2.57, "O141": -1.39, "N147": -1.44, "sum over the ligands": -0.85}, "gap_eV": {"r²SCAN+rVV10": 3.56, "HSE06-D3(BJ)": 4.41}, "dipole_e_Å": 0.02}, {"state": "the surface with 2 acnac on its Al atom and 2 H on its O atoms", "formula": "Al₅₆C₁₀H₁₈N₂O₈₆", "other_starts_relaxed_by_dft_lie_higher_by_eV": [0.0, 0.07], "bonded_neighbours_Å": {"Al139": "O130 1.81, O116 1.85, O123 1.91, O141 1.92, O158 2.00, N164 1.92", "H156": "O126 0.97", "H157": "O118 0.96"}, "bonds_that_tie_it_to_the_surface_Å": {"Al139": [1.81, 1.85, 1.91]}, "ligands'_bonds_to_metal_atoms_Å": ["acnac: O141–Al137 2.13, O141–Al139 1.92, N147–Al137 1.93", "acnac: O158–Al136 1.90, O158–Al139 2.00, N164–Al139 1.92"], "rise_from_its_starting_place_Å": 1.07, "bader_charges_e": {"Al139": 2.6, "O141": -1.4, "N147": -1.42, "O158": -1.43, "N164": -1.42, "sum over the ligands": -1.73}, "gap_eV": {"r²SCAN+rVV10": 3.23, "HSE06-D3(BJ)": 4.12}, "band_edges_from_the_vacuum_eV": {"r²SCAN+rVV10": {"highest_filled": -5.2, "lowest_empty": -1.97}, "HSE06-D3(BJ)": {"highest_filled": -5.71, "lowest_empty": -1.59}}, "dipole_e_Å": 0.75, "positions_Å": "O116 5.98 5.13 12.82; O118 10.48 3.59 12.58; O123 5.13 2.70 12.61; O126 8.68 5.77 12.62; O130 7.51 3.15 12.58; Al136 5.46 1.03 13.07; Al137 4.36 5.76 13.37; Al139 6.28 3.60 13.83; O141 4.74 4.22 14.80; C142 3.78 3.85 15.61; C143 3.64 2.40 15.96; C144 2.89 4.76 16.13; C145 2.93 6.15 15.86; C146 1.97 7.04 16.59; N147 3.74 6.65 14.97; H148 2.79 2.26 16.63; H149 3.45 1.83 15.05; H150 4.54 2.02 16.43; H151 2.13 4.39 16.81; H152 2.29 8.07 16.55; H153 0.99 6.97 16.10; H154 1.84 6.73 17.63; H155 3.63 7.65 14.83; H156 8.89 4.82 12.67; H157 10.62 3.27 13.48; O158 6.16 1.79 14.66; C159 7.07 1.24 15.45; C160 6.96 -0.23 15.62; C161 8.05 1.98 16.06; C162 8.31 3.37 15.88; C163 9.54 3.91 16.55; N164 7.57 4.15 15.15; H165 5.92 -0.51 15.83; H166 7.60 -0.59 16.42; H167 7.24 -0.72 14.68; H168 8.74 1.43 16.69; H169 10.42 3.39 16.18; H170 9.66 4.98 16.37; H171 9.50 3.73 17.63; H172 7.94 5.09 15.05"}, {"state": "Hacnac", "formula": "C₅H₉NO", "bonded_neighbours_Å": {"H1": "N8 1.02"}, "bader_charges_e": {"H1": 0.51, "O2": -1.21, "N8": -1.28}}]}, "notes_on_the_results": {"doubts": ["In the surface with 2 acnac on its Al atom and 2 H on its O atoms the ligands come within 2.4 Å of their periodic images, so its energy is that of a crowded layer."]}, "run_times": ["r²SCAN+rVV10 relaxation in our DFT code, with the learned potential PET-MAD choosing the steps, 9 runs (140 to 172 atoms): 36 to 256 s each on 16 vCPUs (AMD EPYC, AMD EPYC 9755, Intel Xeon).", "r²SCAN+rVV10 single point in our DFT code, with a search for lower electronic states, 9 runs (140 to 172 atoms): 47 to 250 s each on 16 vCPUs (AMD EPYC, Intel Xeon).", "search for low forms with the learned potential PET-MAD and D3(BJ), 6 runs (142 to 172 atoms): 1,595 to 6,514 s each on 16 vCPUs (AMD EPYC, Intel Xeon).", "search for low forms with the learned potential PET-MAD and D3(BJ) (140 atoms): 2,277 s on 32 vCPUs (Intel Xeon).", "rev-vdW-DF2 single point in our DFT code, with a search for lower electronic states, 3 runs (140 to 172 atoms): 32 to 58 s each on 16 vCPUs (AMD EPYC).", "RPBE single point in our DFT code, with a search for lower electronic states, 3 runs (140 to 172 atoms): 20 to 37 s each on 16 vCPUs (AMD EPYC).", "HSE06-D3(BJ) single point in our DFT code, with a search for lower electronic states (140 atoms): 16 s on one H200.", "ωB97M-V single point in our DFT code, with a search for lower electronic states (140 atoms): 20 s on one H200.", "HSE06-D3(BJ) single point in our DFT code, with a search for lower electronic states (156 atoms): 16 s on one H100.", "ωB97M-V single point in our DFT code, with a search for lower electronic states (156 atoms): 43 s on one H100.", "HSE06-D3(BJ) single point in our DFT code, with a search for lower electronic states (172 atoms): 318 s on 16 vCPUs (Intel Xeon).", "ωB97M-V single point in our DFT code, with a search for lower electronic states (172 atoms): 2,190 s on 16 vCPUs (Intel Xeon).", "search for a molecule's low forms with the learned potential OrbMol-v2 (16 atoms): 68 s on 8 vCPUs (Intel Xeon).", "r²SCAN+rVV10 relaxation of a molecule in our DFT code, with the learned potential OrbMol-v2 choosing the steps (16 atoms): 30 s on 16 vCPUs (AMD EPYC).", "r²SCAN+rVV10 single point of a molecule in our DFT code, with a search for lower electronic states (16 atoms): 53 s on 8 vCPUs (AMD EPYC).", "rev-vdW-DF2 single point of a molecule in our DFT code, with a search for lower electronic states (16 atoms): 33 s on 8 vCPUs (AMD EPYC).", "RPBE single point of a molecule in our DFT code, with a search for lower electronic states (16 atoms): 18 s on 8 vCPUs (AMD EPYC).", "HSE06-D3(BJ) single point of a molecule in our DFT code, with a search for lower electronic states (16 atoms): 19 s on one H200.", "ωB97M-V single point of a molecule in our DFT code, with a search for lower electronic states (16 atoms): 20 s on one H200."]}